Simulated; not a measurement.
{"formula": "Zr4CoNiAs2", "space_group": "Pm", "property": "Bader charges", "method": {"name": "r²SCAN, with Bader's analysis of the density", "program": "our DFT code", "known_error": "In our tests on over 100 crystals, our DFT code's and VASP's mean charges of an element differed by 0.01 e in the median, and by about 0.3 e at most, in perchlorates, where our DFT code's match a calculation with all the electrons."}, "notes": ["Sites are numbered by element in the order of the structure's list, and are given only where an element's atoms differ by 0.05 e or more.", "A Bader charge is not an oxidation state: in a salt it's usually smaller, and in an alloy it also counts how the atoms share the space.", "Our own script averages the atoms' charges, and gives any maximum of the density on a bond between two like atoms of a non-metal or metalloid to those atoms.", "Electrons between the atoms, as in an electride, count as an atom's unless the density has a maximum there.", "The remaining notes are on the crystal's structure and ground state.", "r²SCAN puts the magnetic metals Cr, Fe and Co too low in energy beside many of their compounds, so one that has been made can seem unstable, most of all where that element is among its competing phases."], "caution": "The crystal's structure or ground state is in some doubt; see the notes after the results.", "values": {"mean_charges_e": {"Zr": 1.47, "Co": -1.4, "Ni": -1.39, "As": -1.55}, "charges_of_unlike_sites_e": {"Zr1": 1.5, "Zr2": 1.46, "Zr3": 1.45, "Zr4": 1.48, "As1": -1.51, "As2": -1.59}, "mean_basin_volumes_Å3": {"Zr": 14.9, "Co": 18.6, "Ni": 18.4, "As": 22.3}}, "structure": {"cell": {"a": 5.34, "b": 3.706, "c": 7.596, "beta": 109.72}, "sites": [["Zr", "1a", 0, 0, 0], ["Zr", "1a", 0.472, 0, 0.485], ["Zr", "1b", 0.0706, 0.5, 0.6487], ["Zr", "1b", 0.5412, 0.5, 0.1261], ["Co", "1a", 0.3995, 0, 0.8635], ["Ni", "1b", 0.1343, 0.5, 0.2728], ["As", "1a", 0.9063, 0, 0.3561], ["As", "1b", 0.6361, 0.5, 0.7747]], "relaxed_in": "r²SCAN", "starting_structure": "a calculated one from the Open Quantum Materials Database"}, "ground_state": {"method": "r²SCAN", "program": "our DFT code", "energy_above_hull_meV_per_atom": 7, "magnetic_order": "antiferromagnetic"}, "notes_on_the_results": {"notes": ["The remaining notes are on the crystal's structure and ground state.", "Only some starts reach its moments, and DFT often gives such a metal moments that the real one lacks, so this one's may not be real."]}, "run_times": {"this_property": ["Our DFT code, r²SCAN single point with Bader charges (16 atoms, 384 k-points, spin-polarised): 4.5 min on 16 vCPUs (AMD EPYC)."]}}